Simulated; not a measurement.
{"formula": "VNi15Si4", "space_group": "P4/mmm", "property": "optical response and colour of a metal", "method": {"name": "r²SCAN", "program": "dft", "known_error": "In our tests on 21 metals, its reflectance near 633 nm missed the measured one by 4 percentage points in the median, but by 19 to 28 in copper, TiN and AuAl₂, and in an earlier test by 38 in VN."}, "notes": ["The spectrum is that of independent particles, without local fields or spin–orbit coupling. The free electrons' damping isn't calculated, but taken as 0.1 eV. The transitions between bands are smeared by 0.1 eV, and their lifetimes, which would smooth peaks and dips, are left out.", "A reflectance is a flat surface's at normal incidence, and the colour is that of its mirror reflection in daylight. They and ε are means over polarisations. The film is free-standing and has that mean ε, and the sunlight is AM1.5G. The sphere is far smaller than the wavelength, and a value for a range is a mean over photon energy.", "The lowest plasmon is taken as the first energy at which ε₁ rises through zero with an ε₂ under 2, or under 5 if that zero is sharp. The strongest peak of energy loss can lie far higher. Over 8 eV ε₁ often grazes zero, so the plasmon can be many eV wide, and another zero could have counted. Its energy hasn't been tested against measurement."], "values": {"unscreened_plasma_energy_of_free_electrons_eV": 1.87, "least_unscreened_plasma_energy_over_polarisations_eV": 1.31, "polarisation_of_plasmon_and_onset": "across c", "lowest_plasmon_eV": 19.52, "interband_onset_eV": null, "reflectance_percent": {"450 nm": 61, "550 nm": 68, "633 nm": 69, "650 nm": 69}, "permittivity_at_633_nm": {"ε1": -13, "ε2": 34}, "interband_ε2": {"0.5 eV": 34, "0.75 eV": 49, "1 eV": 58, "1.25 eV": 65, "1.5 eV": 56, "2 eV": 32, "3 eV": 12, "5 eV": 7.5}, "plasmonic_quality_−ε1/ε2_at_633_nm": 0.37, "colour_CIELAB": {"L*": 86, "a*": -2, "b*": 6, "C*": 6}, "sunlight_absorbed_by_an_opaque_piece_percent": 34, "daylight_through_a_10_nm_film_percent": 15, "width_of_hyperbolic_range_eV": 0.0, "absorption_of_a_small_sphere_in_water_um2_per_um3": {"400 to 700 nm": 14, "700 to 1350 nm": 2.4}, "mean_interband_ε2_from_800_to_2500_nm": 55}, "structure": {"cell": {"a": 3.477, "c": 17.355}, "sites": [["V", "1a", 0, 0, 0], ["Ni", "1c", 0.5, 0.5, 0], ["Ni", "2e", 0, 0.5, 0.5], ["Ni", "2h", 0.5, 0.5, 0.2008], ["Ni", "2h", 0.5, 0.5, 0.4001], ["Ni", "4i", 0, 0.5, 0.1009], ["Ni", "4i", 0, 0.5, 0.3006], ["Si", "2g", 0, 0, 0.2035], ["Si", "2g", 0, 0, 0.4013]], "relaxed_in": "r²SCAN", "starting_structure": "a guess, made by putting other elements into another crystal's structure, and relaxing or resizing it with learned potentials"}, "ground_state": {"method": "r²SCAN", "program": "dft", "energy_above_hull_meV_per_atom": 3, "magnetic_order": "none"}, "notes_on_the_results": {"notes": ["The free electrons' plasma energy is 1.87 eV (2.1 across c and 1.3 along c). The plasmon is given for light polarised across c, where the crystal conducts best. That polarisation's ε₁ first rises through zero at 0.24 eV, but with an ε₂ of 69 that is too damped to count as a plasmon. The lowest zero that is sharp, or has little loss, is the plasmon at 19.52 eV.", "Up to 8 eV, the mean ε₂ of the transitions between bands has a local peak of 67 at 1.2 eV. For light polarised across c, the ε₂ of the transitions between bands is already over 1 at 0.3 eV, the lowest energy that is looked at, so no onset is given. A clear window, in which it stays under 1 just above the plasmon, is looked for only where the plasmon lies under 5 eV.", "At 633 nm, depending on the polarisation, it reflects 70% across c and 67% along c, a contrast of 3 points.", "The absorption of a small sphere of it in water has no strong, clear peak between 0.5 and 5 eV, but rises to 58 μm² per μm³ by 5 eV. The sphere's plasmon needs ε₁ near −3.5 and a small ε₂.", "From 5.92 eV to 6.35 eV, ε₁ is negative for one polarisation and positive for another, and that is the widest of several such stretches. But to count as hyperbolic it has to be larger in size than ε₂ in both, and no such range is 0.05 eV wide. Within that stretch it comes nearest at 6.20 eV, where ε is 0.65 + 7.5i across c and −0.72 + 7.9i along c."]}, "run_times": {"this_property": ["r²SCAN single point with independent-particle optics (20 atoms, 324 k-points, 162-point k-mesh for the optics, 303 bands, k·p interpolation between the k-points): 4.9 min on 4 vCPUs (Intel Xeon)."]}}